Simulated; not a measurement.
{"formula": "Sr3Cu2Fe2O5Se2", "space_group": "I4/mmm", "property": "surface energy and band edges", "of": {"face": "(0 0 1)", "termination": "half a plane of Cu, with Se at 1.53 Å beneath it as cut"}, "method": {"name": "r²SCAN on a slab, with HSE06 for the band edges that are marked so", "program": "dft", "known_error": "Magnets with a gap are untested, and on ten faces of other crystals ionisation energies were on average 0.8 eV too low in r²SCAN and 0.4 eV off in HSE06, and up to 1.7 and 1.1 too low."}, "notes": ["Those differ slightly, which adds to the error of any difference between the runs, and can by itself fail a check.", "The slab was started in the crystal's magnetic order, and no other was tried at the face.", "The moments are sizes, for each element's outermost atoms, however deep those lie. Each is within a sphere whose radius is about 0.4 of its atom's shortest bond, so a change in that bond at the face changes the value by that alone.", "The cut leaves half of one plane on each side, and a face that ends in a whole plane can have very different values.", "The cut breaks 25.7 Cu–Se (2.50 Å) and 12.9 Cu–Cu (2.79 Å) bonds per nm², for the two new faces together.", "The slab's atoms weren't shaken in DFT, so any distortion that orders the orbitals at the face may have been missed. In our tests with a U on six faces whose ions have a choice of orbitals, shaking lowered two surface energies, by 12 and 23%.", "The slab is bare and stoichiometric. A learned potential (PET-OMat) chose its cut and starting positions, from which r²SCAN relaxed it, with its middle held. A reconstruction may have been missed.", "The remaining notes are on the crystal's structure and ground state.", "r²SCAN can choose the wrong magnetic order, or give one to a crystal that really has none."], "caution": "The crystal's structure or ground state is in some doubt; see the notes after the results.", "values": {"surface_energy_J_per_m2": 0.87, "ionisation_energy_eV": 4.91, "electron_affinity_eV": 4.31, "ionisation_energy_hse06_eV": 5.41, "electron_affinity_hse06_eV": 3.44, "gap_at_face_eV": 0.6, "tensile_surface_stress_averaged_over_directions_N_per_m": -0.8, "outer_atoms_move_out_from_slab_middle_A": {"Cu": -0.66}, "moment_within_spheres_of_topmost_atoms_μB": {"Fe": 3.58}, "their_moment_within_spheres_in_the_crystal_μB": {"Fe": 3.59}}, "structure": {"cell": {"a": 3.943, "c": 27.14}, "sites": [["Sr", "2a", 0, 0, 0], ["Sr", "4e", 0, 0, 0.1367], ["Cu", "4d", 0, 0.5, 0.25], ["Fe", "4e", 0, 0, 0.4311], ["O", "2b", 0, 0, 0.5], ["O", "8g", 0, 0.5, 0.0783], ["Se", "4e", 0, 0, 0.3064]], "relaxed_in": "r²SCAN", "starting_structure": "a calculated one from the Materials Project", "slab": {"atoms": 56, "thickness_A": 27.1, "surface_cell": {"a": 5.58, "b": 5.58, "gamma": 90.0}}}, "ground_state": {"method": "r²SCAN", "program": "dft", "energy_above_hull_meV_per_atom": 0, "magnetic_order": "antiferromagnetic"}, "notes_on_the_results": {"notes": ["The remaining notes are on the crystal's structure and ground state.", "Without a U, the gap in r²SCAN of a compound with moments on an open d shell can be several times too narrow."]}, "run_times": {"this_property": ["The learned potential PET-OMat, first guess at the structure, which DFT may not use (28 atoms): 10 s on 4 vCPUs (AMD EPYC).", "The learned potential PET-OMat, screening and relaxations of candidate slabs, 4 runs: from 72 s (at most 96 atoms, 1 face) to 3.6 min (at most 172 atoms, 5 faces) on 16 vCPUs (Intel Xeon), summing to 9.5 min.", "r²SCAN relaxation in a fixed cell, 9 runs (spin-polarised, cell with vacuum): from 29 s (28 atoms, 16 k-points, 5 steps) to 14 min (140 atoms, 15 k-points, 6 steps) on 16 vCPUs (AMD EPYC), summing to 71 min.", "r²SCAN relaxation in a fixed cell, 2 runs (15 k-points, spin-polarised, cell with vacuum): 14 min (168 atoms, 7 steps) and 19 min (140 atoms, 6 steps) on 32 vCPUs (AMD EPYC).", "r²SCAN single point, 12 runs (spin-polarised): from 15 s (28 atoms, 9 k-points, cell with vacuum) to 14 min (84 atoms, 28 k-points, cell with vacuum) on 16 vCPUs (AMD EPYC), summing to 49 min.", "r²SCAN single point, 4 runs (28 k-points, spin-polarised, cell with vacuum): from 18 min to 39 min (both of those: 140 atoms) on 32 vCPUs (Intel Xeon), summing to 1.9 h.", "r²SCAN single point with band energies, 3 runs (spin-polarised): from 28 s (28 atoms, 72 k-points, bands at 1 k-point) to 3.3 min (56 atoms, 36 k-points, bands at 28 k-points, cell with vacuum) on 16 vCPUs (AMD EPYC), summing to 4.4 min.", "r²SCAN single point with band energies, 2 runs (140 atoms, 28 k-points, bands at 17 k-points, spin-polarised, cell with vacuum): 25 to 51 min each on 32 vCPUs (Intel Xeon).", "HSE06 single point with band energies (28 atoms, 36 k-points, bands at 2 k-points, spin-polarised): 1.8 min on 32 vCPUs (AMD EPYC).", "HSE06 single point (28 atoms, 9 k-points, spin-polarised, cell with vacuum): 24 min on 16 vCPUs (AMD EPYC).", "r²SCAN single point (140 atoms, 12 k-points, spin-polarised, cell with vacuum): 48 min on 32 vCPUs (AMD EPYC).", "HSE06 single point, out of memory, 2 runs (84 atoms, 6 k-points, spin-polarised, cell with vacuum): 49 to 71 s each on 16 vCPUs (AMD EPYC).", "Together these used 186 vCPU-hours.", "These runs were for 4 cuts of its faces together."]}}